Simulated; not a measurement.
{"step": "CH3C(CH)NCHCHNC(CH)CH3* → CH3C(CH)NCHCHN* + CH3CCH*", "face": "NiAl(110)", "about": "Part of a network of reactions for the thermal atomic layer deposition of NiAl on itself. The slab was cut from the crystal at rev-vdW-DF2's lattice (a = 2.881 Å), and is 6.2 Å thick, with its lowest 50% of atoms held and Al and Ni outermost. In rev-vdW-DF2 it had the lowest surface energy of 8 endings of 5 low-index faces that aren't polar, each in its smallest cell, at chemical potentials midway between those of the film's equilibria with its two neighbouring solids. In rev-vdW-DF2's tests of this slab with Cl, CO and an adatom, a finer k-mesh than the energies' moved an energy of adsorption by up to 0.02 eV (1.2%), a wider cell (where the site was the same) by 0.01 eV (1.1%), and more held layers by 0.04 eV (2.9%), where the percentages are of those energies' mean size.", "method": "Plane-wave PAW DFT in our DFT code. rev-vdW-DF2 made the structures and vibrations, from starts that learned potentials proposed, and r²SCAN+rVV10, optB88-vdW and RPBE are single points on those structures. optB88-vdW is close kin to rev-vdW-DF2, so their agreement shows little, and RPBE has no dispersion, so it binds large fragments too weakly. A star marks what is adsorbed. Each fragment is alone in its cell on a clean face, where a film that grows is crowded and rough. Energies are electronic, with no zero-point energy unless they say so. The slab is Al56Ni56, with its lowest 56 atoms held, in a cell of 1.64 nm² by 25 Å, with a dipole correction. Its k-mesh is 2×2 shifted for structures and 3×3 for energies, which are extrapolated from a Gaussian smearing of 0.2 eV. Each energy had a search for lower electronic states. rev-vdW-DF2's also tested for a magnet, and the other methods have spin only where it found one. Wavenumbers are with the slab held still, so by the reduced mass the stretch of a bond to one of its atoms is too low, by up to about half where that atom is much the lighter. Reactants and products are each at their lowest found, and apart, from runs that aren't among those timed here. Atoms count as bonded within 1.22 times the sum of their covalent radii plus 0.1 Å, and hollows of different stacking aren't told apart.", "search": "The learned potential PET-MAD began 18 scans and 40 guesses with the bonds half made, and refined the lowest, which it also tried at 24 other places. Another learned potential climbed from 32 copies of the lowest tops. DFT tried 3 of the lowest paths, and a lower one may exist. Moves between sites and conformers are taken to be faster than the step. One calculator jumped between all these structures, which is the likely cause of any warning on its trajectory's energy.", "known_errors": ["Against 15 barriers of small molecules on Ru, Rh, Ir and NiAl, derived from measurements (three are those of functionals that match molecular beams, one of them RPBE), the mean absolute error was 0.41 eV (46% of the mean size) in rev-vdW-DF2, 0.50 (55%) in r²SCAN+rVV10, 0.35 (39%) in optB88-vdW and 0.16 (18%) in RPBE. On average rev-vdW-DF2 put the 7 from the gas 0.56 eV (77%) too low, the 5 splittings on the surface 0.29 eV (31%) too low and the 3 recombinations 0.28 eV (22%) too high. In rev-vdW-DF2, 29 differences between them of over 0.2 eV (0.87 on average) were 58% off, and 86% had the right sign. So rev-vdW-DF2 missed our pass mark (0.2 eV and 25%, with differences under 50% off and 85% right in sign). RPBE met it. Trends between faces are barely tested. No measured case had a halogen, a precursor or a large ligand, or was on Mo or a silicide.", "A random 162 steps were searched again on PET-MAD alone, about three times as hard and from another seed. In rev-vdW-DF2 its top was over 0.1 eV lower (about 14% of a typical barrier) in 24, and that much higher in 11. Only 10 of the lower ones were converged saddles that lead to the products, and those were at most 0.5 eV lower.", "As a test of the program alone, VASP made r²SCAN+rVV10 single points on the same structures for 1099 steps of smaller fragments without spin. Its barriers differed from our DFT code's by a mean 0.004 eV (0.6% of their mean size), and by at most 0.03."], "outcome": "The top is a saddle that was converged on DFT's forces, with a negative curvature along its mode. DFT relaxations from its two sides gave the structures before and after it. Those could stop at 0.05 eV/Å, so either may be a shelf and no true minimum.", "top_above_the_reactants_eV": {"rev-vdW-DF2": 1.33, "r²SCAN+rVV10": 1.22, "optB88-vdW": 1.44, "RPBE": 1.86, "range": "0.64 eV, 44% of their mean size (0.22 eV without RPBE)"}, "reaction_energy_eV": {"rev-vdW-DF2": -0.29, "r²SCAN+rVV10": -0.5, "optB88-vdW": -0.18, "RPBE": -0.06, "range": "0.44 eV, 171% of their mean size (0.32 eV without RPBE)", "signs": "agree"}, "rates": {"about": "By transition-state theory, at kT/h over the highest in free energy of the top and the two sides, with no tunnelling, diffusion or count of equivalent paths. Where two fragments meet, a constant is per site, and is to be multiplied by both coverages. The adsorbate's atoms vibrate harmonically on a rigid slab, with imaginary modes and those under 50 cm⁻¹ raised to that, which understates the entropy of what is loosely bound.", "°C": [200, 300, 400], "forward": {"rev-vdW-DF2_zero_point_change_to_the_top_eV": -0.12, "rev-vdW-DF2_prefactor_over_the_top_at_300_°C_per_s": "3.8e+12", "log10_rate_constant_per_s": {"rev-vdW-DF2": [-0.3, 2.0, 3.6], "r²SCAN+rVV10": [0.9, 3.0, 4.5], "optB88-vdW": [-1.5, 1.0, 2.8], "RPBE": [-6.0, -2.7, -0.4], "range": [6.9, 5.7, 4.9], "range_without_RPBE": [2.4, 2.0, 1.7]}}, "backward": {"rev-vdW-DF2_zero_point_change_to_the_top_eV": -0.01, "rev-vdW-DF2_prefactor_over_the_top_at_300_°C_per_s": "1.1e+12", "log10_rate_constant_per_s": {"rev-vdW-DF2": [-5.2, -2.2, -0.1], "r²SCAN+rVV10": [-6.2, -3.0, -0.8], "optB88-vdW": [-5.1, -2.1, 0.0], "RPBE": [-8.3, -4.8, -2.3], "range": [3.2, 2.7, 2.3], "range_without_RPBE": [1.1, 0.9, 0.8]}}}, "in_rev-vdW-DF2": {"apart": {"CH3C(CH)NCHCHNC(CH)CH3*": "C to 1 Al and 1 Ni (×2); N to 1 Al (×2)", "CH3C(CH)NCHCHN*": "C to 1 Al and 2 Ni; N to 1 Al; N to 2 Al and 2 Ni", "CH3CCH*": "C to 1 Al and 2 Ni (×2)"}, "along_the_path": {"before": {"eV_against_the_top_on_the_structures_mesh": -1.15, "parting_N13–C14_Å": 1.35, "bonded": "C to 1 Al and 1 Ni; N to 1 Al (×2); C to 1 Al and 2 Ni"}, "top": {"eV_against_the_top_on_the_structures_mesh": 0.0, "parting_N13–C14_Å": 1.96, "bonded": "C to 1 Al and 1 Ni; N to 1 Al; N to 2 Al and 1 Ni; C to 1 Ni; C to 2 Al and 2 Ni"}, "after": {"eV_against_the_top_on_the_structures_mesh": -1.21, "parting_N13–C14_Å": 3.45, "bonded": "C to 1 Al and 1 Ni (×3); N to 1 Al; N to 2 Al and 1 Ni"}}, "at_the_top": {"bonds_to_the_slab_Å": {"C1–Ni(s)": [1.98], "C1–Al(s)": [2.13], "N8–Al(s)": [1.97], "N13–Al(s)": [1.88, 2.0], "N13–Ni(s)": [2.21], "C14–Ni(s)": [1.93], "C15–Ni(s)": [1.96, 2.11], "C15–Al(s)": [2.43, 2.55]}, "own_bonds_Å": {"C1–C3": 1.41, "C3–C4": 1.5, "C3–N8": 1.36, "N8–C9": 1.37, "C9–C11": 1.38, "C11–N13": 1.39, "C14–C15": 1.41, "C14–C17": 1.5}, "bader_charge_e": -2.94, "bader_charges_e": {"C1": -0.67, "C3": 0.41, "C4": 0.02, "N8": -1.41, "C9": 0.4, "C11": 0.34, "N13": -1.55, "C14": -0.17, "C15": -0.6, "C17": 0.03}, "work_function_eV": {"clean": 4.87, "with_it": 4.02}, "d_band_centre_of_the_bonded_atoms_when_clean_eV": -1.54, "largest_move_of_a_slab_atom_Å": 0.32, "wavenumbers_cm-1": "369i 80 106 133 160 174 190 192 248 255 274 287 310 316 323 339 449 481 515 534 554 589 619 717 731 770 789 828 893 910 988 1000 1008 1008 1076 1106 1132 1150 1207 1275 1335 1341 1345 1352 1383 1410 1425 1429 1432 1464 2857 2917 2926 2973 2974 2976 3010 3044 3065 3092", "structure_Å": "C1 0.00 0.00 1.50; H2 0.42 0.89 1.99; C3 0.14 -1.14 2.32; C4 0.87 -1.12 3.63; H5 1.71 -1.83 3.61; H6 1.26 -0.12 3.84; H7 0.20 -1.42 4.45; N8 -0.45 -2.30 1.90; C9 -0.60 -3.43 2.65; H10 0.04 -3.65 3.50; C11 -1.65 -4.25 2.25; H12 -1.94 -5.15 2.80; N13 -2.41 -3.76 1.20; C14 -3.53 -2.21 1.62; C15 -4.87 -2.45 1.25; H16 -5.56 -2.08 2.03; C17 -3.14 -1.65 2.95; H18 -4.04 -1.25 3.44; H19 -2.72 -2.42 3.61; H20 -2.40 -0.84 2.86; Al(s) 1.21 -0.80 -0.06; Ni(s) -1.16 0.21 -0.09; Al(s) -1.40 -2.37 0.18; Al(s) -3.73 -4.37 0.01; Ni(s) -1.23 -5.04 -0.16; Ni(s) -3.68 -1.37 -0.11; Al(s) -6.03 -0.77 -0.07; Ni(s) -5.92 -3.38 -0.12"}}, "notes": ["Whatever has over nine atoms other than H is in a wider cell than the rest. Each energy is taken against its own cell's clean slab."], "run_times": ["a search for a fragment's poses with the learned potential PET-MAD (132 atoms): 1,698 s on 16 vCPUs (AMD EPYC).", "a search for a step's saddles with the learned potential PET-MAD (132 atoms): 1,628 s on 16 vCPUs (AMD EPYC).", "rev-vdW-DF2 search for a saddle and its ends in our DFT code, with the learned potential PET-MAD choosing the steps (132 atoms): 1,978 s on 16 vCPUs (AMD EPYC).", "rev-vdW-DF2 relaxation of a slab in our DFT code (112 atoms): 39 s on 16 vCPUs (AMD EPYC).", "rev-vdW-DF2 single point on a slab in our DFT code, with a search for lower electronic states, 3 runs (112 to 132 atoms): 30 to 562 s each on 16 vCPUs (AMD EPYC).", "r²SCAN+rVV10 single point on a slab in our DFT code, with a search for lower electronic states, 2 runs (112 to 132 atoms): 181 to 424 s each on 16 vCPUs (AMD EPYC).", "optB88-vdW single point on a slab in our DFT code, with a search for lower electronic states, 2 runs (112 to 132 atoms): 49 to 121 s each on 16 vCPUs (AMD EPYC).", "RPBE single point on a slab in our DFT code, with a search for lower electronic states, 2 runs (112 to 132 atoms): 39 to 86 s each on 16 vCPUs (AMD EPYC).", "searches for saddles and their ends with a learned potential, and not DFT (132 atoms): 27 s on one shared H100.", "rev-vdW-DF2 force constants of an adsorbate by finite differences in our DFT code, 4 runs (132 atoms): 1,117 to 1,335 s each on 16 vCPUs (AMD EPYC)."]}